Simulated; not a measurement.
{"formula": "CaAsO2Br", "space_group": "P2_1/m", "property": "spin–orbit splittings at the band edges", "method": {"name": "r²SCAN with spin–orbit coupling", "program": "dft", "known_error": "In our tests on 11 semiconductors with no atom heavier than tellurium, r²SCAN's split-off energies were typically 5% under the measured ones (in Carrier and Wei, arXiv:cond-mat/0403409), while its gaps are usually too narrow, and its spin splittings have had only one test against measurement (Sakano et al., arXiv:1205.3005)."}, "notes": ["The bands, and so the gap, were made self-consistent with spin–orbit coupling, with no atom moved.", "The crystal has an inversion, which with time reversal keeps every level twofold, so no band's spins are split.", "Coordinates of k are in the reciprocal axes of the conventional cell.", "The remaining notes are on the crystal's structure and ground state.", "The gap in r²SCAN is typically 20 to 30% too narrow, by our tests."], "structure": {"cell": {"a": 6.791, "b": 4.048, "c": 7.107, "beta": 104.51}, "sites": [["Ca", "2e", 0.1865, 0.25, 0.4282], ["As", "2e", 0.1304, 0.25, 0.9097], ["O", "2e", 0.9566, 0.25, 0.0738], ["O", "2e", 0.9813, 0.25, 0.6669], ["Br", "2e", 0.5656, 0.25, 0.2986]], "relaxed_in": "r²SCAN", "starting_structure": "a calculated one from the Open Quantum Materials Database"}, "values": {"r²SCAN_gap_without_the_coupling_eV": 3.77, "r²SCAN_gap_with_the_coupling_eV": 3.75, "valence_top_at": "near k = (0.3, 0, 0.26)", "conduction_bottom_at": "near k = (0.24, 0.36, 0.33)", "valence_spin_splitting_meV": 0, "valence_spin_splitting_coefficient_α_eV_Å": 0, "conduction_spin_splitting_meV": 0, "conduction_spin_splitting_coefficient_α_eV_Å": 0}, "ground_state": {"method": "r²SCAN", "program": "dft", "energy_above_hull_meV_per_atom": 29, "magnetic_order": "none"}, "notes_on_the_results": {"notes": ["Without the coupling, neither edge is a threefold level that lies clear of the other bands, so no split-off energy is given."]}, "run_times": {"this_property": ["r²SCAN+SOC single point with band energies (10 atoms, 54 k-points, with a search for the band edges over many further k-points): 18 s on 16 vCPUs (Intel Xeon)."]}}